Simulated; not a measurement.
{"formula": "USe2Cl", "space_group": "Cmcm", "property": "magnetic ground state among collinear orders", "method": {"name": "r²SCAN+rVV10", "program": "dft", "known_error": "On compounds of Ce, Yb and the actinides in our tests, it told rightly whether a magnet has a net moment or is an antiferromagnet in 29 of 41, and gave moments to 30 of 43 that have no magnetic order. Its competing phases and elements may have used any of our builds. Put on one zero, their energies agreed within 0.13 meV per atom in nine of ten, but about one magnetic run in fifty ended in another state."}, "notes": ["The moments are spins alone, and a site's is that within a sphere whose radius is about 0.4 of its atom's shortest bond.", "The values with spin–orbit coupling rest on a further run, with no atom moved and the spins started along c. All the others leave it out. A small change in an actinide's spin doesn't show that the coupling matters little.", "A partly filled 5f shell has several states in r²SCAN, and a calculation can end in one that is up to 0.1 eV per atom above the lowest, with another gap and another ranking of the magnetic orders.", "The moments on uranium are the spins alone, without the orbital moment, which opposes the spin and is usually as large or larger. The real moments on uranium, and their order, may be quite different, or they may vanish.", "r²SCAN puts the filled 5f levels of uranium too high and the empty ones too low, which can close a gap.", "r²SCAN+rVV10 can give a metal moments that are too large, or that the real one lacks, and can choose the wrong order."], "caution": "Some of these results are doubtful; see the notes after them.", "values": {"magnetic_order": "antiferromagnetic", "kind_of_order_is_decided_in_this_method": false, "net_moment_μB_per_formula_unit": 0.0, "site_moments_μB": {"U": [1.47, -1.47], "Se": [0.19, -0.19], "Cl": [0.04, -0.04]}, "with_spin_orbit": {"sizes_of_spin_moments_μB": {"U": 1.3, "Se": 0.16}}, "without_it_on_the_same_k_points": {"sizes_of_spin_moments_μB": {"U": 1.47, "Se": 0.19}}, "list_of_orders": [{"order": "the ground state's order (spins opposed in none of the U–U pairs at 3.84 Å, none at 4.68 Å and all at 6.50 Å)", "energy_meV_per_magnetic_atom": -0.3}, {"order": "parallel spins", "energy_meV_per_magnetic_atom": 0}, {"order": "spins opposed in none of the U–U pairs at 3.84 Å, half at 4.68 Å and all at 6.50 Å", "energy_meV_per_magnetic_atom": 8.6}, {"order": "spins opposed in none of the U–U pairs at 3.84 Å, half at 4.68 Å and none at 6.50 Å", "energy_meV_per_magnetic_atom": 9.0}, {"order": "spins opposed in all of the U–U pairs at 3.84 Å, half at 4.68 Å and half at 6.50 Å", "energy_meV_per_magnetic_atom": 117}]}, "structure": {"cell": {"a": 3.834, "b": 12.4, "c": 8.538}, "sites": [["U", "4c", 0, 0.2456, 0.25], ["Se", "8f", 0, 0.1443, 0.5659], ["Cl", "4c", 0, 0.5903, 0.25]], "relaxed_in": "r²SCAN+rVV10", "starting_structure": "a calculated one from the Alexandria database"}, "ground_state": {"method": "r²SCAN+rVV10", "program": "dft", "energy_above_hull_meV_per_atom": 126}, "notes_on_the_results": {"notes": ["By their coarse meshes of k-points, the list's energies can be several meV off.", "The magnetic order is undecided, since the lowest states are too close to rank with confidence. One of them has a net moment of 1.1 μB per formula unit, and the values are for another. Spins are parallel out to 4.68 Å, and opposed in all of the U–U pairs at 6.49 Å and in none at 7.16 Å. The spins form alternating (010) layers, 6.2 Å apart.", "This is the lowest state found from 18 collinear starts. The list's distances and energies, per U, are from rougher runs with fewer k-points, on the structure relaxed from parallel spins. With the two compared states relaxed and with the full k-points, this state lies 0.4 meV per U below parallel spins. The list leaves out further states, from +10.2 up."]}}